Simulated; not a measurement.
{"formula": "Zr3Zn3C", "space_group": "Fd-3m", "property": "pair of antisites", "of": {"defect": "Zn and Zr on each other's sites", "charge": 0}, "method": {"name": "r²SCAN supercell, relaxed in a fixed cell", "program": "dft", "known_error": "It wasn't checked against measurement; in our tests larger cells changed it by up to 0.52 eV, and may change it by more where the two atoms aren't neighbours or leave their sites."}, "notes": ["Two nearby atoms of unlike elements, from among Zn and Zr, were exchanged in a supercell of 56 atoms that repeats every 8.6 Å, and all atoms were relaxed in the fixed cell.", "An element's sites are numbered in the order in which the structure lists them."], "values": {"energy_to_exchange_two_nearby_atoms_eV": 3.5}, "structure": {"origin_choice": 2, "cell": {"a": 12.182}, "sites": [["Zr", "48f", 0.4342, 0.125, 0.125], ["Zn", "16c", 0, 0, 0], ["Zn", "32e", 0.2047, 0.2047, 0.2047], ["C", "16d", 0.5, 0.5, 0.5]], "relaxed_in": "r²SCAN", "starting_structure": "a calculated one from the Materials Project"}, "ground_state": {"method": "r²SCAN", "program": "dft", "energy_above_hull_meV_per_atom": 0, "magnetic_order": "none"}, "notes_on_the_results": {"notes": ["The cheapest pair is Zn2–Zr (3.11 Å), whose exchange takes 3.50 eV.", "The mean distance to the atoms that were nearest to each site goes from 2.68 to 2.75 Å with Zr on Zn2's site (6 Zn) and from 2.30 to 2.19 Å with Zn on Zr's site (2 C).", "A learned potential (PET-OMat) gave DFT its first guesses, and found no other low minimum by pushing the atoms around this pair, leaving aside any in which it goes back. Also relaxed: Zn1–Zr (3.11 Å), 0.14 eV higher; Zn2–Zr (2.94 Å), 0.25 eV higher. Part of that comparison is only on the relaxation's coarser k-points."]}, "run_times": {"this_property": ["The learned potential PET-OMat, relaxations of a supercell with an antisite pair (56 atoms, 3 defect positions): 35 s on 16 vCPUs (AMD EPYC).", "r²SCAN relaxation in a fixed cell, 5 runs (56 atoms, 25 k-points): from 59 s (4 steps) to 5.7 min (spin-polarised, 5 steps) on 16 vCPUs (AMD EPYC), summing to 11 min.", "r²SCAN single point, 9 runs: from 23 s (28 atoms, 400 k-points) to 23 min (56 atoms, 200 k-points, spin-polarised) on 16 vCPUs (AMD EPYC), summing to 64 min.", "r²SCAN single point (28 atoms, 50 k-points): 18 s on 4 vCPUs (AMD EPYC).", "Together these used 20 vCPU-hours.", "Its runs, timed or not, include those on the perfect crystal."]}}